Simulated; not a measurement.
{"formula": "LaMoN3", "space_group": "P4mm", "property": "band gap", "method": {"name": "HSE06, without phonons or spin–orbit coupling", "program": "dft", "known_error": "In our tests HSE06 closed several narrow gaps, of up to 0.3 eV, and an optical one of 0.75 eV. A zero can also be false where the real crystal has a lower symmetry."}, "notes": ["The calculation keeps the crystal's symmetry, so it could miss a gap that needs orbitals or charges to order, or atoms to pair."], "values": {"band_gap_eV": 0.0}, "structure": {"cell": {"a": 3.88, "c": 4.55}, "sites": [["La", "1a", 0, 0, 0], ["Mo", "1b", 0.5, 0.5, 0.4558], ["N", "1b", 0.5, 0.5, 0.8427], ["N", "2c", 0.5, 0, 0.3453]], "relaxed_in": "r²SCAN", "starting_structure": "a calculated one from the Materials Project"}, "ground_state": {"method": "r²SCAN", "program": "dft", "energy_above_hull_meV_per_atom": 20, "band_gap_eV": 0.0, "magnetic_order": "none"}, "notes_on_the_results": {"notes": ["The valence and conduction bands overlap, by at least 0.32 eV.", "The remaining notes are on the crystal's structure and ground state.", "The crystal lies 20 meV per atom above another structure of this formula, one from the Materials Project in space group C2/c."]}, "run_times": {"this_property": ["HSE06 single point with band energies (5 atoms, 216 k-points, bands at 6 k-points): 10 s on 16 vCPUs (AMD EPYC).", "HSE06 single point (5 atoms, 216 k-points): 14 s on 16 vCPUs (AMD EPYC).", "Together these used 6.4 vCPU-minutes."]}}